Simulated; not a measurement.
{"formula": "Cs2LaBiS4", "space_group": "P2/m", "property": "effective masses", "method": {"name": "r²SCAN+rVV10 without spin–orbit coupling or phonons, as the bare bands' conductivity masses, averaged over each edge's carriers at 300 K", "program": "The DFT code and BoltzTraP2 26.3.1", "known_error": "Without spin–orbit coupling, masses in compounds of Tl, Pb, Bi, Po or At can be far off, and in our tests on two lead chalcogenides were about four times the measured ones or more."}, "notes": ["A carrier's mass is the harmonic mean over directions.", "The distance to the next band is the least at one k-point, among the states within 0.1 eV of the edge.", "Spin–orbit coupling on its heavy atoms can change the masses markedly.", "Coordinates of k are in the reciprocal axes of the conventional cell.", "The remaining notes are on the crystal's structure and ground state.", "Without spin–orbit coupling, the gap in r²SCAN+rVV10 of a compound of Pb, Bi or Po can be far wider than the real one, as it is in PbTe and Bi₂Te₃.", "With spin–orbit coupling a gap in r²SCAN+rVV10 is usually too narrow, so it needn't be nearer the real one than the gap without."], "structure": {"cell": {"a": 7.328, "b": 4.237, "c": 8.399, "beta": 106.92}, "sites": [["Cs", "1a", 0, 0, 0], ["Cs", "1e", 0.5, 0.5, 0], ["La", "1f", 0, 0.5, 0.5], ["Bi", "1g", 0.5, 0, 0.5], ["S", "2m", 0.2342, 0, 0.6907], ["S", "2n", 0.2734, 0.5, 0.3093]], "relaxed_in": "r²SCAN+rVV10", "starting_structure": "a calculated one from the Alexandria database"}, "values": {"electron_mass_mₑ": 0.43, "electron_masses_by_direction_mₑ": {"along b": 0.2, "at 16° from [101]": 0.71, "at 8° from [10−1]": 1.7}, "electron_density_of_states_mass_mₑ": 0.58, "effective_density_of_conduction_states_at_300_K_per_cm3": 1.1e+19, "conduction_bottom_at": "zone-boundary point k = (0, 0, 0.5)", "distance_to_the_next_conduction_band_eV": 0.64, "hole_mass_mₑ": 0.77, "hole_masses_by_direction_mₑ": {"along a": 0.35, "normal to the ab plane": 1.8, "along b": 2.2}, "hole_density_of_states_mass_mₑ": 0.99, "effective_density_of_valence_states_at_300_K_per_cm3": 2.5e+19, "valence_top_at": "zone-boundary point k = (0, 0.5, 0.5)", "distance_to_the_next_valence_band_eV": 0.56}, "ground_state": {"method": "r²SCAN+rVV10", "program": "dft", "energy_above_hull_meV_per_atom": 0, "magnetic_order": "none"}, "run_times": {"this_property": ["r²SCAN+rVV10 single point with band energies (8 atoms, 36 k-points, bands at 64 k-points): 8 s on 4 vCPUs (AMD EPYC).", "r²SCAN+rVV10 single point with band energies, 5 runs (8 atoms, 36 k-points): from 6 s (bands at 141 k-points) to 14 s (bands at 320 k-points) on 16 vCPUs, summing to 44 s.", "BoltzTraP2, band interpolation and Boltzmann transport (8 atoms, 4 bands, 703 irreducible k-points): 28 s on 4 vCPUs (Intel Xeon).", "Together these used 14 vCPU-minutes."]}}